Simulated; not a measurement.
{"formula": "ScW5Mo6", "space_group": "Immm", "property": "relaxed structure and formation energy", "method": {"name": "r²SCAN", "program": "dft", "known_error": "On alloys and other crystals with few anions or none in our tests, it missed measured formation enthalpies by 0.05 eV per atom and volumes by 1.5% on average. Its competing phases and elements may have used any of our builds. Put on one zero, their energies agreed within 0.13 meV per atom in nine of ten, but about one magnetic run in fifty ended in another state."}, "notes": ["A learned potential took the relaxation's first steps, and DFT finished it. No distortion of lower symmetry was looked for, except any that an order of spins or orbitals brings, so the crystal may be unstable against one.", "The values with spin–orbit coupling rest on a further run, with no atom moved. All the others leave it out.", "The hull is built from a list of measured and predicted phases of these elements, in the same method. Most of those were relaxed by a learned potential and then loosely by DFT, which in a few left the potential's cell as it was.", "In our tests the cohesive energies of 22 transition metals missed by 0.4 eV per atom on average, and a compound carries its elements' errors in proportion.", "The states at the Fermi level are averaged over about 0.1 eV.", "A label such as W1 counts that element's sites, in the structure's order.", "Our list of phases has no other structure of this formula, so none was compared."], "structure": {"cell": {"a": 4.491, "b": 6.347, "c": 13.446}, "sites": [["Sc", "2a", 0, 0, 0], ["W", "2d", 0.5, 0, 0.5], ["W", "4i", 0, 0, 0.3338], ["W", "4j", 0.5, 0, 0.167], ["Mo", "4h", 0, 0.2446, 0.5], ["Mo", "8l", 0, 0.253, 0.1695]], "relaxed_in": "r²SCAN", "before_relaxation": {"source": "a calculated one from the Alexandria database", "space_group": "Immm", "cell": {"a": 4.503, "b": 6.371, "c": 13.53}, "sites": [["Sc", "2a", 0, 0, 0], ["W", "2d", 0.5, 0, 0.5], ["W", "4i", 0, 0, 0.3341], ["W", "4j", 0.5, 0, 0.167], ["Mo", "4h", 0, 0.2453, 0.5], ["Mo", "8l", 0, 0.2526, 0.1693]]}}, "values": {"formation_energy_eV_per_atom": 0.011, "energy_above_hull_meV_per_atom": 17, "cohesive_energy_eV_per_atom": 6.46, "band_gap_eV": 0.0, "states_at_fermi_level_per_eV_per_atom": 0.53, "unenhanced_sommerfeld_coefficient_mJ_per_K2_per_mol_of_atoms": 1.25, "density_g_per_cm3": 13.34, "volume_Å3_per_atom": 15.97, "magnetic_order": "none", "formation_energy_with_spin_orbit_eV_per_atom": 0.019, "band_gap_with_spin_orbit_eV": 0.0, "states_at_fermi_level_with_spin_orbit_per_eV_per_atom": 0.52, "dimensions_of_bonding": 3, "is_polar": false, "nearest_neighbours_Å": {"W–Mo": 2.7, "Sc–Mo": 2.77}, "neighbours": {"Sc": "8 Mo (4 at 2.77 and 4 at 2.79 Å) and 6 W (2 at 3.17 and 4 at 3.18 Å)", "W1": "8 Mo (4 at 2.73 and 4 at 2.77 Å), 4 W at 3.17 Å and 2 Sc at 3.17 Å", "W2": "8 Mo (2 at 2.72, 2 at 2.73 and 4 at 2.74 Å) and 6 W at 3.17 Å", "W3": "8 Mo (2 at 2.70, 4 at 2.76 and 2 at 2.77 Å), 4 W at 3.17 Å and 2 Sc at 3.18 Å", "Mo1": "6 W (2 at 2.72, 2 at 2.73 and 2 at 2.77 Å), 2 Sc at 2.77 Å and 6 Mo (1 at 3.11, 4 at 3.20 and 1 at 3.24 Å)", "Mo2": "7 W at 2.70 to 2.77 Å, 1 Sc at 2.79 Å and 6 Mo at 3.12 to 3.21 Å"}, "lowest_mixture_of_other_formulas": [{"formula": "WMo", "space_group": "Pm-3m", "share_of_atoms": 0.833, "formation_energy_eV_per_atom": -0.008, "structure_is_from": "OQMD"}, {"formula": "Mo", "share_of_atoms": 0.083}, {"formula": "Sc", "share_of_atoms": 0.083}], "energy_above_that_mixture_meV_per_atom": 17}, "notes_on_the_results": {"notes": ["The formation energy is relative to hcp Sc (ferromagnetic in r²SCAN, unlike the real metal; the moments lower that metal by about 40 meV per Sc atom), bcc W and bcc Mo.", "No lower state came from starting with parallel spins."]}, "run_times": {"relaxation_and_ground_state": ["The learned potential PET-MAD, first guess at the structure, which DFT may not use (12 atoms): 14 s on 4 vCPUs (Intel Xeon).", "r²SCAN single point, 4 runs (12 atoms): from 11 s (200 k-points, light settings) to 21 s (200 k-points, spin-polarised, light settings) on 4 vCPUs, summing to 67 s.", "r²SCAN single point (12 atoms, 480 k-points): 10 s on 16 vCPUs (AMD EPYC).", "r²SCAN relaxation, 2 runs (12 atoms): 13 s (192 k-points, 5 steps) and 19 s (480 k-points, 4 steps) on 16 vCPUs (AMD EPYC).", "r²SCAN single point with band energies (12 atoms, 240 k-points, bands at 220 k-points): 13 s on 16 vCPUs (AMD EPYC).", "r²SCAN single point with density of states (12 atoms, 135 k-points, 1,080-point k-mesh for the density of states): 13 s on 16 vCPUs (AMD EPYC).", "r²SCAN+SOC single point with density of states (12 atoms, 135 k-points, 1,080-point k-mesh for the density of states): 34 s on 16 vCPUs (AMD EPYC).", "Together these used 33 vCPU-minutes."]}}